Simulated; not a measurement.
{"formula": "Sr3SeS2", "space_group": "Immm", "property": "Seebeck coefficient against doping and temperature", "of": {"carriers": "electrons"}, "method": {"name": "Boltzmann equation at a constant relaxation time, on HSE06's bands with spin–orbit coupling, as our own script fitted them to its levels and r²SCAN's", "program": "The DFT code and BoltzTraP2 26.3.1", "known_error": "In our only tests with gaps over 1 eV in r²SCAN, on three oxides and TiCoSb, whose gaps reach 2.2 eV, it fell short of all 14 measured coefficients, typically by a third."}, "notes": ["BoltzTraP2 interpolated the bands from 314 k-points that symmetry leaves distinct, and misses further points near the edges by about 1 meV.", "Each mass is that of one parabolic band with as many electrons and the same conductivity or Seebeck coefficient.", "The values without an axis are for grains of all orientations side by side.", "While one sign of carrier conducts, the coefficient depends on how the relaxation time changes with energy, and not on its length. The second set of values has scattering in proportion to the density of states, which in doped crystals missed measurements by more, nearly always falling short, and sometimes had the wrong sign.", "The highest power factor is sought among the dopings of 10¹⁷ to 10²¹ per cm³ that give the coefficient the carriers' own sign, and leave the Fermi level within 0.5 eV of the gap.", "Doping only moves the Fermi level in the static crystal's bands, which is crude at 10²¹ per cm³. Phonon drag and polarons are left out, and whether the crystal can be so doped or so heated isn't calculated.", "The remaining notes are on the crystal's structure and ground state.", "The gap in r²SCAN+rVV10 is typically 20 to 30% too narrow, by our tests."], "values": {"net_doping_per_cm3": [1e+18, 1e+19, 1e+20, 1e+21], "seebeck_coefficient_microvolt_per_K": {"300 K": [-491, -296, -122, -29], "600 K": [-581, -384, -195, -58], "900 K": [-633, -435, -242, -85]}, "seebeck_coefficient_with_scattering_by_density_of_states_microvolt_per_K": {"300 K": [-440, -248, -89, -17], "600 K": [-533, -337, -154, -37], "900 K": [-586, -389, -199, -56]}, "seebeck_coefficient_by_axis_microvolt_per_K": {"a": {"300 K": [-493, -298, -123, -30], "600 K": [-584, -386, -197, -59], "900 K": [-636, -438, -245, -85]}, "b": {"300 K": [-488, -293, -121, -29], "600 K": [-581, -383, -195, -59], "900 K": [-634, -436, -244, -85]}, "c": {"300 K": [-493, -297, -122, -28], "600 K": [-579, -382, -192, -57], "900 K": [-629, -431, -238, -85]}}, "conductivity_over_relaxation_time_1e18_per_ohm_m_s": {"300 K": [0.07, 0.7, 6.9, 62], "600 K": [0.068, 0.68, 6.8, 62], "900 K": [0.067, 0.67, 6.6, 62]}, "conductivity_over_relaxation_time_by_axis_1e18_per_ohm_m_s": {"a": {"300 K": [0.068, 0.68, 6.8, 65], "600 K": [0.068, 0.68, 6.8, 65], "900 K": [0.067, 0.67, 6.7, 65]}, "b": {"300 K": [0.073, 0.72, 7.0, 66], "600 K": [0.07, 0.7, 6.9, 65], "900 K": [0.069, 0.69, 6.8, 65]}, "c": {"300 K": [0.068, 0.69, 6.8, 55], "600 K": [0.067, 0.67, 6.6, 55], "900 K": [0.064, 0.64, 6.3, 56]}}, "fermi_level_above_the_conduction_band_bottom_eV": {"300 K": [-0.08, -0.02, 0.07, 0.35], "600 K": [-0.22, -0.1, 0.04, 0.35], "900 K": [-0.38, -0.2, 0.0, 0.34]}, "conductivity_mass_in_electron_masses": {"300 K": [0.4, 0.4, 0.41, 0.46], "600 K": [0.41, 0.41, 0.42, 0.45], "900 K": [0.42, 0.42, 0.43, 0.46]}, "seebeck_mass_in_electron_masses": {"300 K": [0.98, 0.99, 0.99, 0.97], "600 K": [0.99, 0.99, 0.99, 0.99], "900 K": [0.99, 0.99, 0.99, 0.99]}, "highest_power_factor_over_relaxation_time_1e10_W_per_m_K2_s": {"300 K": 10, "600 K": 28, "900 K": 49}, "doping_at_that_power_factor_per_cm3": {"300 K": 9e+19, "600 K": 2e+20, "900 K": 4e+20}, "seebeck_coefficient_at_that_power_factor_microvolt_per_K": {"300 K": -132, "600 K": -137, "900 K": -138}, "gap_of_these_bands_eV": 3.17}, "structure": {"cell": {"a": 4.304, "b": 6.098, "c": 12.926}, "sites": [["Sr", "2a", 0, 0, 0], ["Sr", "4i", 0, 0, 0.3279], ["Se", "2d", 0.5, 0, 0.5], ["S", "4j", 0.5, 0, 0.166]], "relaxed_in": "r²SCAN+rVV10", "starting_structure": "a calculated one from the Alexandria database"}, "ground_state": {"method": "r²SCAN+rVV10", "program": "dft", "energy_above_hull_meV_per_atom": 7, "magnetic_order": "none"}, "notes_on_the_results": {"notes": ["The bands are r²SCAN's, corrected by a fit to HSE06's own levels at 60 k-points. Near the edges the fit misses a point that is left out of it by about 1 meV, on average.", "The bands have a gap of 3.17 eV, against a gap of 2.69 eV in r²SCAN with spin–orbit coupling.", "Within 0.3 eV of their bottom, the conduction bands have minima at the zone-boundary point k = (0.5, 0, 0.5) (2 valleys) and at the zone-boundary point k = (0, 0, 1) (one valley, 0.01 eV higher). Here k is in the reciprocal axes of the conventional cell. Valleys with a barrier of under 15 meV between them count as one."]}, "run_times": {"this_property": ["r²SCAN single point, 2 runs (6 atoms): 7 s (72 k-points) and 11 s (240 k-points) on 4 vCPUs (AMD EPYC).", "r²SCAN single point with band energies, 2 runs (6 atoms, 72 k-points): 8 s (bands at 33 k-points) and 12 s (bands at 78 k-points) on 4 vCPUs (AMD EPYC).", "r²SCAN+SOC single point with band energies, 3 runs (6 atoms, 72 k-points): from 12 s (bands at 48 k-points) to 29 s (bands at 150 k-points) on 16 vCPUs (Intel Xeon), summing to 66 s.", "r²SCAN+SOC single point with band energies, 2 runs (6 atoms, 72 k-points): 25 s (bands at 12 k-points) and 25 s (bands at 10 k-points) on 4 vCPUs (Intel Xeon).", "Gaussian-process model of a hybrid's correction to the bands, 3 runs: 1 to 2 s each on 4 vCPUs (Intel Xeon), summing to 4 s.", "HSE06+SOC single point with band energies, 2 runs (6 atoms, 36 k-points, light settings): 68 s (bands at 28 k-points) and 1.8 min (bands at 20 k-points) on 16 vCPUs (Intel Xeon).", "BoltzTraP2, band interpolation and Boltzmann transport (6 atoms, 8 bands, 314 irreducible k-points): 5 s on 4 vCPUs (Intel Xeon).", "BoltzTraP2, band interpolation and search for valleys (6 atoms, 8 bands, 314 irreducible k-points): 3 s on 4 vCPUs (Intel Xeon).", "Together these used 71 vCPU-minutes."]}}